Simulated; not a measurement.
{"formula": "CdMnI4", "space_group": "C2/m", "property": "relaxed structure and formation energy", "method": {"name": "r²SCAN+U+rVV10 (U = 1.7 eV on Mn)", "program": "our DFT code", "known_error": "On oxides and halides with a U in our tests, it missed measured formation enthalpies by 0.03 eV per atom and volumes by 2% on average. Its competing phases and elements may have used any of our builds. Put on one zero, their energies agreed within 0.13 meV per atom in nine of ten, but about one magnetic run in fifty ended in another state."}, "notes": ["A learned potential took the relaxation's first steps, and DFT finished it. No distortion of lower symmetry was looked for, except any that an order of spins or orbitals brings, so the crystal may be unstable against one.", "The values with spin–orbit coupling rest on a further run, with no atom moved and the spins started along c. All the others leave it out. In our tests on six compounds, our DFT code and VASP differed by 0.01 eV per atom on average in the coupling's effect on the formation energy.", "The hull is built from a list of measured and predicted phases of these elements, in the same method. Most of those were relaxed by a learned potential and then loosely by DFT, which in a few left the potential's cell as it was.", "The energies of the metals with a U, and of O₂, F₂ and Cl₂, each have a shift that is fitted to measured formation enthalpies.", "A label such as I1 counts that element's sites, in the structure's order.", "The formation energy is relative to hcp Cd, Mn's fitted energy and solid I₂.", "Our list of phases has no other structure of this formula, so none was compared.", "Its gap is called direct or indirect in the zone of the magnetic cell, which is twice as large as the crystal's primitive cell and folds its bands.", "In our tests on five chlorides and bromides, the gap in r²SCAN with a U was up to 1.5 eV too narrow.", "With spin–orbit coupling a gap in r²SCAN+U+rVV10 is usually too narrow, so it needn't be nearer the real one than the gap without.", "r²SCAN+U+rVV10 can choose the wrong magnetic order, or give one to a crystal that really has none."], "values": {"formation_energy_eV_per_atom": -0.776, "energy_above_hull_meV_per_atom": 3, "band_gap_eV": 2.38, "gap_is_direct": false, "least_direct_gap_eV": 2.66, "density_g_per_cm3": 5.34, "volume_Å3_per_atom": 34.97, "magnetic_order": "antiferromagnetic", "kind_of_order_is_decided_in_this_method": true, "net_moment_μB_per_formula_unit": 0.0, "formation_energy_with_spin_orbit_eV_per_atom": -0.76, "band_gap_with_spin_orbit_eV": 2.23, "dimensions_of_bonding": 2, "is_polar": false, "nearest_neighbours_Å": {"Mn–I": 2.93, "Cd–I": 2.98}, "neighbours": {"Cd": "6 I (4 at 2.98 and 2 at 2.99 Å) [CdI₆ octahedron]", "Mn": "6 I at 2.93 Å [MnI₆ octahedron]", "I1": "2 Mn at 2.93 Å and 1 Cd at 2.99 Å", "I2": "1 Mn at 2.93 Å and 2 Cd at 2.98 Å"}, "lowest_mixture_of_other_formulas": [{"formula": "CdI2", "space_group": "P6_3mc", "share_of_atoms": 0.5, "formation_energy_eV_per_atom": -0.71, "structure_is_from": "the Materials Project"}, {"formula": "MnI2", "space_group": "P-3m1", "share_of_atoms": 0.5, "formation_energy_eV_per_atom": -0.848, "structure_is_from": "the Materials Project"}], "energy_above_that_mixture_meV_per_atom": 3}, "structure": {"cell": {"a": 15.557, "b": 4.194, "c": 7.28, "beta": 117.92}, "sites": [["Cd", "2a", 0, 0, 0], ["Mn", "2d", 0, 0.5, 0.5], ["I", "4i", 0.1225, 0, 0.7827], ["I", "4i", 0.3761, 0, 0.7031]], "relaxed_in": "r²SCAN+U+rVV10 (U = 1.7 eV on Mn)", "before_relaxation": {"source": "a calculated one, made by putting other elements into a structure from the Materials Project or the Crystallography Open Database and relaxing it with the learned potential PET-OMat", "space_group": "C2/m", "cell": {"a": 16.746, "b": 4.262, "c": 7.354, "beta": 116.03}, "sites": [["Cd", "2a", 0, 0, 0], ["Mn", "2d", 0, 0.5, 0.5], ["I", "4i", 0.1106, 0, 0.7675], ["I", "4i", 0.387, 0, 0.7101]]}}, "notes_on_the_results": {"notes": ["Through its 6 I, Cd shares edges with 2 Cd and 4 Mn. Through its 6 I, Mn shares edges with 4 Cd and 2 Mn.", "The strongest bonds, judged by their lengths, form layers, and the shortest contact between those is I–I at 4.20 Å.", "Occupations of the d shells' natural orbitals, out of 1 for each spin, with U = 1.7 eV on Mn: Mn, majority 1.00 × 5 and minority 0.11 × 2, 0.02 × 3."]}, "run_times": {"relaxation_and_ground_state": ["Our DFT code, r²SCAN+U+rVV10 single point, 15 runs (spin-polarised): from 5 s (6 atoms, 36 k-points, light settings) to 35 s (12 atoms, 18 k-points, light settings) on 4 vCPUs, summing to 3.7 min.", "Our DFT code, r²SCAN+U+rVV10 relaxation, 2 runs (6 atoms, 48 k-points, spin-polarised): 10 s (2 steps) and 24 s (7 steps) on 4 vCPUs.", "Our DFT code, r²SCAN+U+rVV10 relaxation, 2 runs (6 atoms, spin-polarised, 3 steps): 15 s (200 k-points) and 24 s (240 k-points) on 16 vCPUs.", "Our DFT code, r²SCAN+U+rVV10 relaxation (12 atoms, 120 k-points, spin-polarised, 2 steps): 3 s on one H100 GPU.", "Our DFT code, r²SCAN+U+rVV10 single point with band energies, 2 runs (12 atoms, 120 k-points, spin-polarised): 11 s (bands at 11 k-points) and 62 s (bands at 64 k-points) on 16 vCPUs.", "Our DFT code, r²SCAN+U+rVV10 single point with band energies (12 atoms, 120 k-points, bands at 30 k-points, spin-polarised): 3 s on one H100 GPU.", "Our DFT code, r²SCAN+U+rVV10 single point with band energies (12 atoms, 24 k-points, bands at 10 k-points, spin-polarised): 16 s on 4 vCPUs (Intel Xeon 6975P-C).", "Our DFT code, r²SCAN+U+rVV10+SOC single point with band energies, 2 runs (12 atoms, 24 k-points): 73 s (bands at 10 k-points) and 18 min (with a search for the band edges over many further k-points) on 16 vCPUs (AMD EPYC).", "Together these used 6.0 vCPU-hours and 7 s of an H100."]}}